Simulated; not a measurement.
{"formula": "Rb(H2SeO3)(HSeO3)", "space_group": "P2_12_12_1", "property": "the band gap in LAK, TASK, mTASK or HLE17, semilocal stand-ins for a hybrid", "method": {"name": "a meta-GGA made for gaps, starting from the crystal as relaxed in r²SCAN", "program": "VASP 6.6.1", "settings": {"functional": "LAK"}, "run_in": "LAK", "in_general": "Each meta-GGA is self-consistent on the ground state's structure and magnetic order, without spin–orbit coupling. Against measured gaps, our mean signed errors for s–p semiconductors and for insulators over 4.5 eV were: TASK +0.1 and −0.5 eV, mTASK +0.4 and +0.5, LAK −0.2 and −2.4, HLE17 −0.3 and −1.7, and r²SCAN −0.6 and −2.5. All were low for oxides with empty d shells, and TASK averaged −0.7 in oxides and fluorides. VASP gives the levels, and our own scripts find the band edges. Any check in GPAW calls Libxc through a wrapper of our own for LAK and HLE17, and makes some of its PAW files afresh."}, "values": {"band_gap_in_LAK_in_eV": 4.7, "excess_of_the_least_direct_gap_over_the_band_gap_in_LAK_in_eV": 0.06}, "structure": {"cell": {"a": 5.941, "b": 6.268, "c": 17.84}, "sites": [["Rb", "4a", 0.016, 0.0224, 0.3341], ["H", "4a", 0.0269, 0.2485, 0.7174], ["H", "4a", 0.1502, 0.0416, 0.1375], ["H", "4a", 0.2275, 0.7041, 0.5158], ["Se", "4a", 0.0215, 0.9171, 0.9945], ["Se", "4a", 0.0378, 0.4476, 0.8557], ["O", "4a", 0.0276, 0.4461, 0.4129], ["O", "4a", 0.055, 0.72, 0.8311], ["O", "4a", 0.1742, 0.3234, 0.7879], ["O", "4a", 0.2053, 0.5654, 0.5444], ["O", "4a", 0.2389, 0.9025, 0.6773], ["O", "4a", 0.2437, 0.0721, 0.9769]], "relaxed_in": "r²SCAN", "starting_structure": "a measured one from the Crystallography Open Database"}, "notes_on_the_results": {"notes": ["Band gap in LAK, by VASP, on the structure that r²SCAN gave: 4.70 eV, indirect, from the zone-boundary point k = (0, 0.5, 0) to Γ. The least direct gap is 4.76 eV, at a point near k = (0, 0.43, 0). Here k is in the reciprocal axes of the conventional cell.", "Band gap in r²SCAN itself, by our DFT code in the ground state: 4.62 eV, indirect, from the zone-boundary point k = (0, 0.5, 0) to Γ."]}, "run_times": {"this_calculation": ["VASP, LAK ground state and band-edge search (48 atoms, 18 k-points): 33 min on 16 vCPUs (Intel Xeon)."]}}